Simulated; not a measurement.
{"formula": "Ba2MgAs2", "space_group": "Cmc2_1", "property": "point defect", "of": {"defect": "Pr on Ba's site", "site": ["Ba", "4a", 0, 0.0422, 0]}, "method": {"name": "HSE06 supercell at one k-point, with the atoms held where r²SCAN+rVV10 left them after a search in PBEsol, and corrected for its size, with the 4f electrons of Pr held in the core, as many as Pr³⁺ has", "program": "VASP 6.6.1, with our DFT code for the band gap and the permittivities, and pydefect 0.10.1 for the correction", "known_error": "This sort of defect wasn't checked systematically, but donors' levels deeper than 0.1 eV were 0.3 eV from measured ones on average, and anion vacancies' 0.5 eV; any level at which the 4f shell of Pr gains or loses an electron is missing, and so is any charge that needs one."}, "notes": ["Charges from +1 to −1 were calculated, in a supercell of 50 atoms whose images lie 12.1 Å apart. There, at one mean-value k-point, away from Γ, VASP relaxed eleven defect structures with PBEsol, and then, with r²SCAN+rVV10, the best at each charge that the defect held. A relaxation stops, often at its first step in the second functional, once it is predicted to gain under 4 meV more in the first or 8 meV in the second, and that gain is counted. One that runs out of steps may have up to 50 meV left. The size correction (after Kumagai and Oba) uses a static permittivity of 15.2 to 15.7 by axis. Of two sites it is on the one that is lowest at a charge of +1, by 0.54 eV in PBEsol. Its other charges were started only there, and on another site its levels may differ.", "Only the nearest neighbours are listed, so longer bonds may be left out.", "A shallow level's depth isn't the hybrid's own, since the model takes its mass and permittivity from the study in r²SCAN.", "The remaining notes are on the crystal's structure and ground state.", "The gap in r²SCAN+rVV10 is typically 20 to 30% too narrow, by our tests."], "caution": "Some of these results are doubtful; see the notes after them.", "structure": {"cell": {"a": 4.58, "b": 17.3, "c": 8.138}, "sites": [["Ba", "4a", 0, 0.0422, 0], ["Ba", "4a", 0, 0.2037, 0.3275], ["Mg", "4a", 0, 0.4072, 0.1411], ["As", "4a", 0, 0.168, 0.7135], ["As", "4a", 0, 0.4437, 0.8031]], "relaxed_in": "r²SCAN+rVV10", "starting_structure": "a calculated one from the Open Quantum Materials Database"}, "values": {"host_band_gap_eV": 1.46, "stable_charges": [1, 0], "transition_levels": [{"charges": "+1/0", "above_valence_band_eV": 1.44, "below_conduction_band_eV": 0.02, "kind": "shallow donor"}]}, "ground_state": {"method": "r²SCAN+rVV10", "program": "our DFT code", "energy_above_hull_meV_per_atom": 0, "magnetic_order": "none"}, "notes_on_the_results": {"notes": ["VASP then ran HSE06 on two of the defect's structures and on the perfect cell, with the atoms held. Those are the states that were stable in r²SCAN or might become so, and the hybrid hasn't tested any other charge. The valence-band top is the perfect cell's highest level, moved by r²SCAN's step from its k-point to the true top, and the gap of 1.5 eV is HSE06's by our DFT code.", "As the Fermi level rises through the gap, the defect's charge goes from +1 to 0. (+1/0) is shallow: no deeper state of its electron was found, and a hydrogen-like model with a calculated band mass of 0.42 free-electron masses binds it by roughly 0.024 eV. No negative state was found to be stable in the gap.", "Counting from the valence-band top, the study from r²SCAN+rVV10's energies, in the same gap, has (+1/0) shallow, about 0.024 eV from the conduction-band bottom by a hydrogen-like model.", "At a charge of +1, it has 5 As at 2.97 to 3.29 Å, 4 Mg at 3.39 to 3.76 Å and 1 Ba at 3.96 Å, where Ba had 5 As at 3.19 to 3.37 Å, 4 Mg at 3.47 to 3.81 Å and 1 Ba at 3.86 Å.", "The 4f electrons of Pr are held in the core, so any band edge, level or trapping that they would bring is left out. At a charge of −1 the extra electrons spread widely from each of the search's usual starting structures that settled in PBEsol, whose conduction band lies too low. So four distorted starting structures were relaxed again at a k-point where that band lies 0.14 eV higher. None gave a settled structure with those electrons localised in the gap. A DX centre isn't ruled out.", "Another form of this crystal is 2 meV per atom lower, so this one may be unstable to a distortion that this supercell can't hold."]}, "run_times": {"this_property": ["Our DFT code, r²SCAN single point, 2 runs (10 atoms): 12 s (36 k-points) and 25 s (144 k-points) on 4 vCPUs (AMD EPYC).", "Our DFT code, r²SCAN single point with band energies, 2 runs (10 atoms, 36 k-points): 18 s (bands at 17 k-points) and 36 s (bands at 62 k-points) on 4 vCPUs (AMD EPYC).", "Our DFT code, HSE06 single point with band energies (10 atoms, 48 k-points, bands at 2 k-points): 2.8 min on 16 vCPUs (AMD EPYC).", "Our DFT code, r²SCAN single point with band energies (10 atoms, 80 k-points, bands at 4 k-points): 18 s on 4 vCPUs (AMD EPYC).", "Our DFT code, r²SCAN DFPT Γ-point phonons, permittivity and Born charges with their ground state (10 atoms, 80 k-points, further k-points of its own for the field's response): 79 s on 16 vCPUs (AMD EPYC).", "pydefect, finite-size charge corrections, 11 runs: 2 to 3 s each on 4 vCPUs, summing to 25 s.", "Its runs, timed or not, include those on the perfect crystal, and the semilocal search for the defect's structures."]}}